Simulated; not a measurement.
{"formula": "Dy2AuAl6Si4", "space_group": "R-3m", "property": "Bader charges", "method": {"name": "r²SCAN, with Bader's analysis of the density", "program": "our DFT code", "known_error": "In our tests on ten compounds of lanthanides with 4f in the core, our DFT code's charge on the lanthanide was 0.03 to 0.08 e higher than VASP's, and no other element's differed by more."}, "notes": ["Sites are numbered by element in the order of the structure's list, and are given only where an element's atoms differ by 0.05 e or more.", "A Bader charge is not an oxidation state: in a salt it's usually smaller, and in an alloy it also counts how the atoms share the space.", "Our own script averages the atoms' charges, and gives any maximum of the density on a bond between two like atoms of a non-metal or metalloid to those atoms.", "Electrons between the atoms, as in an electride, count as an atom's unless the density has a maximum there.", "The values leave out spin–orbit coupling.", "The remaining notes are on the crystal's structure and ground state.", "Dy is calculated as trivalent, with its 4f electrons held in the core, so their moment and levels are left out. Its PAW file is pslibrary's, regenerated with an added f projector that was set by agreement with VASP.", "The ground state's values with spin–orbit coupling are our DFT code's without it, plus the changes that VASP finds in r²SCAN, since our DFT code can't add it with our PAW files that hold 4f electrons in the core."], "structure": {"cell": {"a": 4.179, "c": 50.357}, "sites": [["Dy", "6c", 0, 0, 0.4343], ["Au", "3a", 0, 0, 0], ["Al", "6c", 0, 0, 0.0516], ["Al", "6c", 0, 0, 0.1852], ["Al", "6c", 0, 0, 0.317], ["Si", "6c", 0, 0, 0.1352], ["Si", "6c", 0, 0, 0.2661]], "relaxed_in": "r²SCAN", "starting_structure": "a measured one from the Crystallography Open Database"}, "values": {"mean_charges_e": {"Dy": 1.54, "Au": -4.02, "Al": 1.86, "Si": -2.56}, "charges_of_unlike_sites_e": {"Al1": 1.83, "Al2": 1.81, "Al3": 1.95}, "mean_basin_volumes_Å3": {"Dy": 17.6, "Au": 38.6, "Al": 7.9, "Si": 33.2}}, "ground_state": {"method": "r²SCAN", "program": "our DFT code", "energy_above_hull_meV_per_atom": 0, "magnetic_order_without_4f_moments": "none"}, "run_times": {"this_property": ["Our DFT code, r²SCAN single point with Bader charges (13 atoms, 361 k-points): 46 s on 4 vCPUs (AMD EPYC)."]}}